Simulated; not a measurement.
{"property": "binding of a point defect to a dislocation", "host": "ZnO", "host_structure": "wurtzite", "dislocation": "perfect basal screw dislocation", "burgers_vector": "1/3⟨11-20⟩, 3.24 Å long", "line": "⟨11-20⟩", "form": "shuffle set, in the middle of a six-membered ring (rings as seen along the line)", "defect": "Ag in place of Zn", "series": ["Substitutes for Zn, and its vacancy, at the perfect basal screw dislocation (shuffle set) in ZnO, by defect", "Ag in place of Zn at the dislocations of ZnO, by dislocation"], "definition": "The defect's energy in the perfect crystal less that at its best place found at the core, each over the same cell without it, so that a positive value means attraction. The defect is defined by the atoms added and removed, and may take any shape. The main value has the Fermi level at the middle of each method's own gap, and on each side the charge that HSE06 makes stable there, among those found. The cores' own bands keep their filling.", "cell": "A periodic cell of 576 atoms, 12.9 Å long along the line, has two straight dislocations of opposite sign. Each lies 16 Å from the nearest other, and the cell was strained to cancel its mean stress, except along the line. They were begun undissociated, and the cell is too small for widely split partials. One dislocation takes the defect.", "method": "Plane-wave PAW DFT in our DFT code, at 0 K, with no vibrations or spin–orbit coupling. Every run has a cutoff of 330 eV (the middle of its fade, and below the program's default for many elements) and Gaussian smearing of 0.01 eV. r²SCAN relaxed the structures, at its own lattice. The values in HSE06 and a dielectric-dependent r²SCAN hybrid (23.0% exact exchange, which is 1/ε∞ in r²SCAN) are single points on those. Each supercell's energy follows our DFT code's search for lower electronic states, magnetic ones included. The reference is a perfect supercell of 576 atoms with the same length along the line. Forces are under 0.02 eV/Å, at the k-point (¼, ¼, ¼). Charged cells have Kumagai and Oba's correction, with r²SCAN's static permittivity (a mean of 9.1), and the two cells are aligned by the potential at the atoms farthest from the cores. A charge counts only where our own test finds its carriers bound to the defect, and not spread through the cell or along a core. A carrier that only a hybrid's own relaxation would trap is missed.", "search": "At the core the learned potential PET-MAD made 57 relaxations, from unlike sites and from random leaps. At each charge of the main search another learned potential relaxed 35 starts. DFT relaxed 15 structures: the lowest of those and some sites picked for their strain or bonding, and at other charges its own lowest and some with a bond opened. The perfect crystal was searched likewise, with 10 in DFT.", "known_errors": "This kind of calculation missed its small check against measurements. In Si, r²SCAN binds neutral O 44% and neutral B 90% more strongly than measured, and neutral Au 53% more weakly, though measurements average over sites. A weaker check of sites, mostly against images of nitride alloys, passed with 9 of 10: in eight cases in GaN, AlN and diamond (four from one experiment) r²SCAN puts the solute on the observed side of the core, as its size alone would, and in GaN it picks the dislocation that gathers more Al, but not the one that gathers more Mg. Binding energies in other hosts, and the charge levels, are unchecked. In 15 repeats, a cell with 1.8 times the atoms changed r²SCAN's binding by 0.025 eV (3%) on average, and by up to 0.08 eV (20%) for a charged dopant in GaAs. In 5, a longer line changed it by 0.016 eV (1%) on average. In 29 random cases, two searches from different seeds, one twice as wide and neither with exchanges of atoms, gave main values within 0.05 eV in 25. For a vacancy and an interstitial in SiC they differed by 0.6 and 0.7 eV (19 and 66%). In 6 cases the energy at some charge differed by over 0.1 eV, so the other charges and the levels are less sure. On 67 bindings in 14 semiconductors, r²SCAN in VASP differed by 0.024 eV (2%) on average, and at most by 0.18 eV (43%), for Cu in InP. That leaves out five in which VASP ended in another spin state, and those in which it gave no value. In 58 tests of r²SCAN, PBEsol and RPBE on small cells, these settings gave forces within 0.5% of those at 600 eV with the default cores.", "charge": {"at_the_core": 0, "in_the_perfect_crystal": -1}, "binding_energy_eV": {"r²SCAN": 0.95, "HSE06": 0.98, "dielectric-dependent r²SCAN hybrid": 0.97}, "agreement": "All find attraction. They span 0.03 eV, or 3% of their mean size.", "by_charge": {"+3": {"r²SCAN at the core": "leaves holes in a band", "r²SCAN in the perfect crystal": "leaves holes in a band"}, "+1": {"r²SCAN at the core": "5 O at 2.07–2.54 Å, 0.0 μB, and metastable, as freeing carriers to a band gains 0.39 eV", "r²SCAN in the perfect crystal": "4 O at 2.16–2.20 Å, 2.0 μB, and metastable, as freeing carriers to a band gains 0.06 eV"}, "0": {"r²SCAN at the core": "4 O at 2.16–2.30 Å, 1.0 μB", "r²SCAN in the perfect crystal": "4 O at 2.12–2.30 Å, 1.0 μB", "binding_eV": {"r²SCAN": 1.07, "HSE06": 1.13}}, "−1": {"r²SCAN at the core": "4 O + 2 Zn at 2.28–2.80 Å, 0.0 μB", "r²SCAN in the perfect crystal": "4 O at 2.29–2.30 Å, 0.0 μB", "binding_eV": {"r²SCAN": 0.83, "HSE06": 0.82}}}, "charge_levels": {"about": "Transitions between the charges that count, in eV above the perfect crystal's valence edge, so with no shallow, hydrogen-like ones. HSE06 has only the charges that r²SCAN makes stable, or nearly so, in or near its gap, at the core or in the crystal. The core's are given only within the window in which the clean core stays neutral, as judged by the clean array's bands and by opening a bond to trap two carriers, with like trials of one.", "r²SCAN": {"crystal's_gap": 1.26, "in_the_perfect_crystal": {"0/−1": 0.51}, "window": [0.01, 1.19], "at_the_core": {"0/−1": 0.76}, "binding_eV_with_the_Fermi_level_at_the_window's_ends": [1.07, 0.83]}, "HSE06": {"crystal's_gap": 2.54, "in_the_perfect_crystal": {"0/−1": 1.13}, "window": [0.03, 2.46], "at_the_core": {"+1/0": 0.33, "0/−1": 1.43}, "binding_eV_with_the_Fermi_level_at_the_window's_ends": [1.42, 0.82]}}, "by_place": {"about": "r²SCAN's binding at each unlike place that it relaxed, with the charge −1 there and in the perfect crystal.", "columns": ["x from the core's middle (Å)", "y", "the clean site's volume (% over the crystal's)", "nearest atoms", "binding (eV)"], "rows": [[0.9, -0.9, -0.4, "4 O + 2 Zn at 2.28–2.80 Å", 0.83], [-1.1, 1.6, -1.4, "4 O + 1 Zn at 2.22–2.70 Å", 0.73], [-1.8, -0.9, -2.4, "4 O + 1 Zn at 2.23–2.69 Å", 0.7], [-0.9, -3.4, 0.2, "4 O at 2.29–2.32 Å", 0.22], [7.5, -8.6, -0.2, "4 O at 2.29–2.30 Å", -0.01, "between the dislocations"]]}, "structures_in_r²SCAN": {"about": "Of the main states. Atoms are given in Å from the guest, with z along the line, and at the core y normal to (0001). The crystal's nearest neighbours are 1.97 Å apart. A Löwdin charge depends on its basis, and suits only a comparison of the two places.", "clean_core": {"period_ang": 3.24, "in_6.47_ang_of_line": {"rings_of_3_4_5_or_7_atoms": {}, "atoms_without_their_four_usual_neighbours": {}}, "shortest_and_longest_bonds_ang": {"Zn–O": [1.96, 2.06]}, "least_and_greatest_bond_angle_deg": [88, 132]}, "at_the_core": {"ang_from_the_core's_middle": 1.3, "clean_site's_Voronoi_volume_percent_over_the_crystal's": -0.4, "clean_site's_neighbours": {"O": 4}, "electron's_potential_energy_at_the_clean_site_over_the_far_atoms'_eV": -0.37, "nearest_atoms": "4 O at 2.16–2.30 Å", "ang_off_its_site": 0.06, "host_atoms_that_moved_over_0.3_bonds": 0, "Lowdin_charge_e": 0.91, "moment_added_to_the_cell_muB": 1.0, "guest's_Hirshfeld_moment_muB": 0.34, "atoms": ["Ag 0.00 0.00 0.00", "O 1.14 -0.59 1.74", "O 1.05 -0.71 -1.79", "O -1.88 -0.58 -1.04", "O -0.05 2.11 0.91", "Zn -2.73 0.07 0.63", "Zn 0.91 2.58 -0.79", "O -1.71 -0.54 2.32", "Zn 1.01 -2.53 1.41", "O -0.05 1.92 -2.44", "Zn 2.83 0.02 -1.42", "O 0.04 -3.17 -0.22", "Zn -1.79 -2.54 -0.69", "Zn 0.03 0.08 3.25", "Zn -0.02 0.03 -3.29", "Zn 1.01 -2.65 -1.87", "O -2.80 1.98 -0.04", "Zn 2.95 0.07 1.84"]}, "in_the_perfect_crystal": {"nearest_atoms": "4 O at 2.29–2.30 Å", "ang_off_its_site": 0.13, "host_atoms_that_moved_over_0.3_bonds": 0, "Lowdin_charge_e": 0.65, "moment_added_to_the_cell_muB": 0.0, "charge_correction_eV": 0.1, "atoms": ["Ag 0.00 0.00 0.00", "O -0.03 2.29 0.00", "O 2.13 -0.86 -0.01", "O -1.09 -0.85 -1.84", "O -1.10 -0.85 1.84", "Zn 1.88 2.51 0.00", "Zn -0.98 2.51 1.65", "Zn -0.98 2.51 -1.66", "Zn -0.02 -0.12 3.24", "Zn 2.80 -0.12 1.63", "Zn 2.80 -0.12 -1.64", "Zn -0.02 -0.12 -3.25", "Zn -2.85 -0.12 1.62", "Zn -2.85 -0.12 -1.63", "Zn 1.85 -2.76 0.00", "Zn -0.96 -2.75 1.62", "Zn -0.96 -2.75 -1.62", "O -0.03 -3.39 0.00"]}}, "run_times": ["r²SCAN relaxation of the host alone in the dipole's cell, with a search for lower electronic states, in our DFT code (576 atoms): 30 s on one H100.", "a search of a defect's sites and shapes, with the learned potential PET-MAD, 2 runs (576 atoms): 383 to 426 s each on 16 vCPUs (AMD EPYC 9755).", "r²SCAN relaxation of the defect in the dipole's cell, with a search for lower electronic states, in our DFT code, 15 runs (576 atoms): 38 to 174 s each on one H100.", "relaxations with a learned potential, and not DFT, 8 runs (576 atoms): 4 to 13 s each on one shared H100.", "r²SCAN relaxation of the host after the guest has left, in the dipole's cell, with a search for lower electronic states, in our DFT code (576 atoms): 31 s on one H100.", "HSE06 single point of the defect in the dipole's cell, with a search for lower electronic states, in our DFT code, 3 runs (576 atoms): 68 to 79 s each on one H100.", "HSE06 single point of the host alone in the dipole's cell, with a search for lower electronic states, in our DFT code (576 atoms): 65 s on one H100.", "r²SCAN relaxation of carriers that the clean core traps, in the dipole's cell, with a search for lower electronic states, in our DFT code, 4 runs (576 atoms): 35 to 72 s each on one H100.", "dielectric-dependent r²SCAN hybrid single point of the defect in the dipole's cell, with a search for lower electronic states, in our DFT code (576 atoms): 112 s on one H100.", "dielectric-dependent r²SCAN hybrid single point of the host alone in the dipole's cell, with a search for lower electronic states, in our DFT code (576 atoms): 84 s on one H100.", "r²SCAN relaxation of the host alone in the perfect supercell, with a search for lower electronic states, in our DFT code (576 atoms): 26 s on one H100.", "r²SCAN relaxation of the defect in the perfect supercell, with a search for lower electronic states, in our DFT code, 10 runs (576 atoms): 38 to 337 s each on one H100.", "HSE06 single point of the defect in the perfect supercell, with a search for lower electronic states, in our DFT code, 3 runs (576 atoms): 66 to 150 s each on one H100.", "HSE06 single point of the host alone in the perfect supercell, with a search for lower electronic states, in our DFT code (576 atoms): 68 s on one H100.", "dielectric-dependent r²SCAN hybrid single point of the defect in the perfect supercell, with a search for lower electronic states, in our DFT code (576 atoms): 83 s on one H100.", "dielectric-dependent r²SCAN hybrid single point of the host alone in the perfect supercell, with a search for lower electronic states, in our DFT code (576 atoms): 78 s on one H100."]}